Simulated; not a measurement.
{"formula": "Rb3MnSc2S6", "space_group": "C2/m", "property": "effective masses", "method": {"name": "r²SCAN without spin–orbit coupling or phonons, as the bare bands' conductivity masses, averaged over each edge's carriers at 300 K", "program": "The DFT code and BoltzTraP2 26.3.1"}, "notes": ["A carrier's mass is the harmonic mean over directions.", "The distance to the next band is the least at one k-point, among the states within 0.1 eV of the edge.", "The masses are averaged over magnetic domains.", "The moments are held in their order, which a real crystal may have lost at 300 K. Another order, even of nearly the same energy, can halve or double a heavy mass.", "Values are capped at 50 mₑ. A heavier mass is only rough, and the interpolation's noise can make it far too light.", "The remaining notes are on the crystal's structure and ground state.", "r²SCAN can choose the wrong magnetic order, or give one to a crystal that really has none."], "caution": "Some of these results are doubtful; see the notes after them.", "values": {"electron_mass_mₑ": 20, "electron_masses_by_direction_mₑ": {"at 9° from the normal to the bc plane": 14, "along b": 21, "at 9° from c": 33}, "electron_density_of_states_mass_mₑ": 9.9, "effective_density_of_conduction_states_at_300_K_per_cm3": 7.8e+20, "distance_to_the_next_conduction_band_of_its_spin_eV": 1.13, "hole_mass_mₑ": 9.1, "hole_masses_by_direction_mₑ": {"along a": 3.8, "along b": 19, "normal to the ab plane": "over 50"}, "hole_density_of_states_mass_mₑ": 10, "effective_density_of_valence_states_at_300_K_per_cm3": 7.9e+20, "distance_to_the_next_valence_band_of_its_spin_eV": 0.24}, "structure": {"cell": {"a": 6.752, "b": 11.217, "c": 7.916, "beta": 107.38}, "sites": [["Rb", "2a", 0, 0, 0], ["Rb", "4g", 0, 0.3283, 0], ["Mn", "2d", 0, 0.5, 0.5], ["Sc", "4h", 0, 0.1628, 0.5], ["S", "4i", 0.2216, 0, 0.6936], ["S", "8j", 0.2144, 0.3416, 0.6741]], "relaxed_in": "r²SCAN", "starting_structure": "a calculated one from the Alexandria database"}, "ground_state": {"method": "r²SCAN", "program": "dft", "energy_above_hull_meV_per_atom": 58, "magnetic_order": "antiferromagnetic", "kind_of_order_is_decided_in_this_method": false}, "notes_on_the_results": {"notes": ["Holes: 3.81 mₑ along a, 19.2 along b and 61 normal to the ab plane, with a harmonic mean of 9.08. Their density-of-states mass, with all bands and valleys, is 9.95 mₑ. At the edge's own wavevector, the next band of its spin lies 0.70 eV lower. Among the states within 0.1 eV of the edge, that vertical distance falls to about 0.24 eV.", "The gap of these bands, 0.72 eV, is well under HSE06's, 1.42, but HSE06 can overstate the gaps of such compounds, so either may be the nearer.", "The magnetic cell is twice as large as the crystal's primitive cell. That folds the bands, so the next band can be the same one, brought from another wavevector.", "The remaining notes are on the crystal's structure and ground state.", "The magnetic order is undecided, since the lowest states are too close to rank with confidence.", "The gap depends on the order: in r²SCAN and on the same k-points, another state, with a net moment of 4.0 μB per formula unit, has a gap that is 0.09 eV narrower.", "Without a U, the gap in r²SCAN of a compound with moments on an open d shell can be several times too narrow."], "on_the_method": {"known_error": "We have no test on magnets or on bands as narrow as its electrons' and holes', whose masses depend strongly on the functional, and whose real carriers often hop as small polarons."}}, "run_times": {"this_property": ["r²SCAN single point with band energies, 6 runs (24 atoms, 90 k-points, spin-polarised): from 18 s (bands at 1 k-point) to 4.0 min (bands at 296 k-points) on 16 vCPUs, summing to 11 min.", "BoltzTraP2, band interpolation and Boltzmann transport (24 atoms, 8 bands, 379 irreducible k-points): 7 s on 4 vCPUs (AMD EPYC).", "Together these used 3.0 vCPU-hours."]}}